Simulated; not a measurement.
{"formula": "Bi4GeSe7", "space_group": "P-3m1", "property": "shifts of the vibrations at Γ with pressure", "method": {"name": "harmonic modes at Γ, from force constants by displacements in r²SCAN+rVV10, in cells with 2% less and more volume, with the shape and atoms relaxed", "program": "The DFT code, with our own scripts for the modes and their slopes", "known_error": "In our tests on 14 insulators without moments, half of 62 measured slopes, all under 10 cm⁻¹ per GPa, were met within 0.4, and nine in ten within 1.1."}, "notes": ["A Grüneisen parameter is −d ln ν/d ln V, and a slope is that times the frequency over the bulk modulus, both at zero pressure and 0 K.", "A line whose frequency is imaginary or zero is given no shift.", "Under 50 cm⁻¹ neither a Grüneisen parameter nor a slope counts as a value, since a small error in the forces can change them much.", "In our tests, two codes' Grüneisen parameters differed by up to 0.15 for lines above 170 cm⁻¹, and mostly by up to 0.4 for those from 90 to 150, and none under 90 was compared. For a line near 90 cm⁻¹ that pressure softens fast, they were −5.9 and −4.4.", "Polar modes are taken at their transverse frequencies.", "A negative frequency is an imaginary one.", "The vibrations are calculated without spin–orbit coupling, which can shift them with such heavy atoms.", "The remaining notes are on the crystal's structure and ground state.", "The ground state's two gaps alone don't show whether spin–orbit coupling has inverted the bands.", "Without spin–orbit coupling, the gap in r²SCAN+rVV10 of a compound of Pb, Bi or Po can be far wider than the real one, as it is in PbTe and Bi₂Te₃.", "With spin–orbit coupling a gap in r²SCAN+rVV10 is usually too narrow, unless the bands are inverted, so it needn't be nearer the real one than the gap without."], "caution": "Some of these results are doubtful; see the notes after them.", "values": {"highest_mode_slope_cm-1_per_GPa": 3.0, "highest_mode_gruneisen_parameter": 0.54, "least_gruneisen_parameter_of_modes_from_50_cm-1": 0.2, "modes": [{"frequency_cm-1": -19, "symmetry": "Eu", "allowed_in": "infrared", "gruneisen_parameter": null, "slope_cm-1_per_GPa": null, "kinetic_energy_and_motion": "Ge 56%, Bi 23%, Se 21%"}, {"frequency_cm-1": 20, "symmetry": "Eu", "allowed_in": "infrared", "gruneisen_parameter": null, "slope_cm-1_per_GPa": null, "kinetic_energy_and_motion": "Se 50%, Bi 47%"}, {"frequency_cm-1": 24, "symmetry": "A2u", "allowed_in": "infrared", "gruneisen_parameter": null, "slope_cm-1_per_GPa": null, "kinetic_energy_and_motion": "Bi 59%, Se 37%"}, {"frequency_cm-1": 30, "symmetry": "Eg", "allowed_in": "Raman", "gruneisen_parameter": null, "slope_cm-1_per_GPa": null, "kinetic_energy_and_motion": "Bi 81%, Se 19%"}, {"frequency_cm-1": 40, "symmetry": "Eg", "allowed_in": "Raman", "gruneisen_parameter": null, "slope_cm-1_per_GPa": null, "kinetic_energy_and_motion": "Bi 83%, Se 17%"}, {"frequency_cm-1": 50, "symmetry": "A1g", "allowed_in": "Raman", "gruneisen_parameter": null, "slope_cm-1_per_GPa": null, "kinetic_energy_and_motion": "Bi 66%, Se 34%"}, {"frequency_cm-1": 64, "symmetry": "Eu", "allowed_in": "infrared", "gruneisen_parameter": 1.4, "slope_cm-1_per_GPa": 2.6, "kinetic_energy_and_motion": "Se 35%, Ge 33%, Bi 32%"}, {"frequency_cm-1": 71, "symmetry": "A1g", "allowed_in": "Raman", "gruneisen_parameter": 1.4, "slope_cm-1_per_GPa": 3.0, "kinetic_energy_and_motion": "Bi 68%, Se 32%"}, {"frequency_cm-1": 86, "symmetry": "Eu", "allowed_in": "infrared", "gruneisen_parameter": 2.5, "slope_cm-1_per_GPa": 6.6, "kinetic_energy_and_motion": "Se 72%, Bi 28%; stretches Bi–Se"}, {"frequency_cm-1": 109, "symmetry": "A2u", "allowed_in": "infrared", "gruneisen_parameter": 0.6, "slope_cm-1_per_GPa": 1.9, "kinetic_energy_and_motion": "Se 56%, Ge 26%, Bi 18%"}, {"frequency_cm-1": 114, "symmetry": "Eg", "allowed_in": "Raman", "gruneisen_parameter": 1.4, "slope_cm-1_per_GPa": 4.9, "kinetic_energy_and_motion": "Se 85%; stretches Bi–Se"}, {"frequency_cm-1": 134, "symmetry": "Eg", "allowed_in": "Raman", "gruneisen_parameter": 0.7, "slope_cm-1_per_GPa": 2.8, "kinetic_energy_and_motion": "Se 86%; stretches Bi–Se"}, {"frequency_cm-1": 136, "symmetry": "Eu", "allowed_in": "infrared", "gruneisen_parameter": 0.6, "slope_cm-1_per_GPa": 2.3, "kinetic_energy_and_motion": "Se 91%; stretches Bi–Se"}, {"frequency_cm-1": 139, "symmetry": "Eg", "allowed_in": "Raman", "gruneisen_parameter": 0.9, "slope_cm-1_per_GPa": 3.8, "kinetic_energy_and_motion": "Se 92%"}, {"frequency_cm-1": 139, "symmetry": "Eu", "allowed_in": "infrared", "gruneisen_parameter": 0.9, "slope_cm-1_per_GPa": 3.8, "kinetic_energy_and_motion": "Se 93%; stretches Bi–Se"}, {"frequency_cm-1": 152, "symmetry": "A2u", "allowed_in": "infrared", "gruneisen_parameter": 0.2, "slope_cm-1_per_GPa": 1.0, "kinetic_energy_and_motion": "Se 76%, Ge 17%; stretches Bi–Se"}, {"frequency_cm-1": 156, "symmetry": "A1g", "allowed_in": "Raman", "gruneisen_parameter": 0.6, "slope_cm-1_per_GPa": 3.0, "kinetic_energy_and_motion": "Se 100%; stretches Bi–Se"}, {"frequency_cm-1": 166, "symmetry": "A2u", "allowed_in": "infrared", "gruneisen_parameter": 0.4, "slope_cm-1_per_GPa": 2.1, "kinetic_energy_and_motion": "Se 74%, Ge 17%"}, {"frequency_cm-1": 183, "symmetry": "A2u", "allowed_in": "infrared", "gruneisen_parameter": 0.59, "slope_cm-1_per_GPa": 3.3, "kinetic_energy_and_motion": "Se 60%, Bi 27%; stretches Bi–Se"}, {"frequency_cm-1": 184, "symmetry": "A2u", "allowed_in": "infrared", "gruneisen_parameter": 0.53, "slope_cm-1_per_GPa": 3.0, "kinetic_energy_and_motion": "Se 60%, Bi 23%, Ge 17%"}, {"frequency_cm-1": 185, "symmetry": "A1g", "allowed_in": "Raman", "gruneisen_parameter": 0.47, "slope_cm-1_per_GPa": 2.6, "kinetic_energy_and_motion": "Se 66%, Bi 34%; stretches Bi–Se"}, {"frequency_cm-1": 186, "symmetry": "A1g", "allowed_in": "Raman", "gruneisen_parameter": 0.54, "slope_cm-1_per_GPa": 3.0, "kinetic_energy_and_motion": "Se 68%, Bi 32%; stretches Bi–Se"}], "bulk_modulus_GPa": 33, "percent_change_of_axes_for_1_percent_of_volume": {"a": 0.17, "c": 0.65}}, "structure": {"cell": {"a": 4.114, "c": 22.826}, "sites": [["Bi", "2d", "1/3", "2/3", 0.1542], ["Bi", "2d", "1/3", "2/3", 0.4147], ["Ge", "1a", 0, 0, 0], ["Se", "1b", 0, 0, 0.5], ["Se", "2c", 0, 0, 0.2228], ["Se", "2d", "1/3", "2/3", 0.654], ["Se", "2d", "1/3", "2/3", 0.9321]], "relaxed_in": "r²SCAN+rVV10", "starting_structure": "a calculated one from the Alexandria database"}, "ground_state": {"method": "r²SCAN+rVV10", "program": "dft", "energy_above_hull_meV_per_atom": 16, "magnetic_order": "none"}, "notes_on_the_results": {"notes": ["The lowest frequency is too near zero to tell whether the crystal would distort, since for such a vibration a real one under 20 cm⁻¹ can't be told from an imaginary one.", "Its harmonic spectrum, by frozen waves, has a mode of 23i cm⁻¹ at L, so the crystal may distort at 0 K, and all of this is for the undistorted structure."]}, "run_times": {"this_property": ["r²SCAN+rVV10 relaxation in a fixed cell, 7 runs (12 atoms, 144 k-points): from 9 s (3 steps) to 19 s (5 steps) on 16 vCPUs (AMD EPYC), summing to 1.7 min.", "r²SCAN+rVV10 finite-difference Γ-point phonons with their ground state, 4 runs (12 atoms): from 1.9 min (144 k-points) to 5.3 min (450 k-points) on 16 vCPUs (AMD EPYC), summing to 16 min.", "Together these used 4.6 vCPU-hours."]}}